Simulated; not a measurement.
{"subject": "A step of wet etching: the Si–Ge bond of Si(GeH₃)(OH)₂–GeH₃, attacked in water by HF₂⁻, with 4 further water molecules", "context": "The cluster is a free molecule that stands for one site of SiGe, with no lattice to hold it. The etchant is met in buffered and dilute HF. Clusters and etchants are crossed systematically, so this needn't be a workable etch, and one step's rate isn't a film's etch rate.", "cluster_smiles": "O[Si:1](O)([GeH3])[GeH3:2]", "etchant_smiles": "[F-:3].F", "numbered_atoms": "1 is the centre, 2 leaves it, and 3 or an atom like it attacks. Protons on N, O, S and halogens are free to move, so the names are of the starting forms.", "total_charge": -1, "method": {"search": "A learned potential (OrbMol-v2), with a correction for the solvent that we fitted to DFT, searched at random for the complexes, intermediates and saddles, with protons passing directly or by way of the other molecules. It kept only paths on which the named etchant breaks the named bond, though a water may bind the centre too, and which leave the cluster's other bonds whole. So an attack by another of the molecules, on another bond or on a capping group may be faster. Most of that search ran on a quicker network that we taught to copy the potential, which then refined the lowest. All structures are closed shells, so no path by way of radicals, or of the solid's own electrons and holes, was searched.", "structures_and_vibrations": "B3LYP-D4 in PySCF, in a C-PCM continuum of water with SMD's radii (but at least 2 Å for metals), then converged the lowest candidates, followed each saddle downhill to both its ends by relaxations in short steps, and gave the vibrations, by differences of its forces. Its basis is def2-SVP on H to F, and def2-TZVP on heavier atoms without the main groups' f functions, with diffuse functions on N, chalcogens and halogens. Every structure, vibration and energy here is from DFT or beyond. ", "energies": "Final energies are single points by PySCF, in the def2-TZVPD basis with density fitting, in SMD's continuum of water at 25 °C, with SMD18's radii for Br and I and at least 2 Å for each metal. Elements past Kr have def2's scalar-relativistic core potentials, and there is no other relativity, no spin–orbit coupling and no counterpoise correction. The second continuum is C-PCM, with 1.2 times the van der Waals radii (1.32 Å for H, and at least 2.4 Å for metals) and no surface tensions. The values in a vacuum are on the same structures. There most ions with two or more negative charges don't bind their last electrons, which only the basis holds in. CCSD(T) is a composite estimate of its basis limit in a vacuum, with ωB97M-V's solvation energy added: Hartree–Fock in quadruple zeta, MP2's correlation extrapolated from triple and quadruple zeta (both by PySCF), and Psi4's DLPNO-CCSD(T) less its local MP2 in triple zeta, with its normal cut-offs, but for a tight one on pairs and looser ones on triples. The bases are jun-cc-pV(n+d)Z for H, B to F and Al to Cl, cc-pwCVnZ for the d block, and aug-cc-pwCVnZ less its highest diffuse shell for the heavier p block, with core potentials from Cu on. The d block's outer cores and the heavier p block's d shells are correlated, and other cores are frozen. On 14 small reactions of ours, the local approximation was 0.014 eV (0.6% of their mean size) from canonical CCSD(T) on average, and at most 0.04 eV (3%), and bound every complex a little too weakly.", "charges_and_bond_orders": "Charges, Wiberg's bond orders (both in intrinsic atomic orbitals) and frontier levels are ωB97M-V's in SMD. Atoms are numbered by their lines in that point's own structure, and angles are in degrees.", "free_energies": "A free energy adds to each method's energy the zero-point and thermal terms of a rigid rotor and harmonic oscillator, with Grimme's free-rotor entropy for soft modes, at 1 mol/L. Each state is the lowest arrangement that was found for it, with no symmetry number or entropy of conformers, so values are for one bond. Changes of conformer and of hydrogen bonds, the moves of protons away from an intermediate's centre or within the reactants' and products' complexes, and a metal's uptake of water are all taken to be fast.", "barriers_and_rates": "The barrier is the largest rise in free energy along the path, from the separate reactants, their complex, or any intermediate that is reached before that rise's top. B3LYP-D4, with estimated thermal terms, judges which minima off the path are so reached. But where such a minimum seemed deep enough to raise the barrier, and its way in lay within about 30 kJ/mol of that top, ωB97M-V at 25 °C settles it for all methods. Every method's barrier is along the path that is lowest by ωB97M-V, which needn't be its own lowest. Rates are Eyring's, with no tunnelling or recrossing. The continuum is that of pure water at 25 °C at every temperature, which is a rough stand-in for a hot or concentrated bath, and its own entropy is counted in the energy. Bringing molecules together costs a gas's entropy here, so a barrier from the separate reactants probably grows too fast with temperature, by roughly 15 kJ/mol in 100 K, and these rates give no reliable activation energy."}, "known_errors": "These calculations missed their check against measurements, in every method. On 31 measured rates of molecules in water, ωB97M-V's barriers are 13 kJ/mol (17%) off on average, which is over a hundredfold in rate. It orders 49 of 53 clearly different pairs of molecules' rates rightly, but its differences are about as far off as the measured ones are large. Against 19 etch rates of Si, Ge and their compounds, each taken as one site's barrier, it's 27 kJ/mol (30%) off, and orders only 16 of 21 clear pairs rightly, so it doesn't predict selectivities. Its 22 activation energies are 30 kJ/mol (51%) too low on average. No molecule tested an oxidation, fluoride's attack on Si, or any bond of Si or Ge but Si–O, and nothing tested HfO₂, ZrO₂, a low-k film or any III–V compound but AlN. For bonds of Ge, ωB97M-V rightly makes SiGe slower than Si in TMAH, but with a barrier 40 kJ/mol (46%) too high. That of Ge in H₂O₂ is 57 (83%) too high, which wrongly makes it slower than Si there, though it really etches far faster. In our own tests, three new searches in place of the one, with an earlier and less thorough way of following them up, moved 102 barriers by 4 kJ/mol (6%) on average, 13 of them by over 10, and by at most 26. Converging and vibrating the structures again in a triple-zeta basis on every atom moved 21 smaller cases' barriers by 1.2 kJ/mol (1.4%) on average, and by at most 4. The forces leave out the grid's response. Adding it, on a finer grid, moved 34 structures' free energies by 0.3 kJ/mol on average (0.4% of a typical barrier), and by at most 3.", "separate_reactants": {"about": "The zero of every level is the cluster alone at 1 mol/L, and the etchant together with its waters at 1 mol/L, each in the continuum. The etchant's waters are arranged as in a further search, for forms with fewer hydrogen bonds, whose softer vibrations lower the free energy. ", "cluster": {"centre": "Si2", "centre's_charge": 1.14, "centre's_neighbours": [{"atoms": "Si2–Ge5", "group": "GeH₃, which leaves", "length_ang": 2.399, "bond_order": 0.91, "charge": 0.15}, {"atoms": "Si2–O1", "group": "OH", "length_ang": 1.664, "bond_order": 0.75, "charge": -0.91, "hydrogen_bonds_accepted": 0, "angle_from_the_leaving_atom": 110}, {"atoms": "Si2–O3", "group": "OH", "length_ang": 1.664, "bond_order": 0.75, "charge": -0.91, "hydrogen_bonds_accepted": 0, "angle_from_the_leaving_atom": 110}, {"atoms": "Si2–Ge4", "group": "GeH₃", "length_ang": 2.386, "bond_order": 0.94, "charge": 0.19, "angle_from_the_leaving_atom": 115}], "highest_filled_eV": -9.09, "lowest_empty_eV": 0.843}, "etchant_with_its_waters": {"molecules": "HF₂⁻ + 4 H₂O", "highest_filled_eV": -11.241, "imaginary_modes_counted_as_real_per_cm": ["29i", "7i"]}}, "mechanism": "associative: the centre takes a new group, and the bond breaks afterwards", "lowest_path_found": [{"point": "the reactants' complex", "molecules": "Ge₂SiH₈O₂ + F⁻ + HF + 4 H₂O", "free_energy_at_25_C_kJ_per_mol": {"ωB97M-V": 25.8, "PBE0-D3(BJ)": 12.4, "r²SCAN-D4": 6.9, "LC-ωPBE-D3(BJ)": 24.6, "ωB97M-V in C-PCM": 17.7}, "energy_without_thermal_terms_by_ωB97M-V_kJ_per_mol": -53.1, "centre": "Si2", "centre's_charge": 1.14, "centre's_neighbours": [{"atoms": "Si2–Ge5", "group": "GeH₃, which leaves", "length_ang": 2.39, "bond_order": 0.94, "charge": 0.18}, {"atoms": "Si2–O1", "group": "OH", "length_ang": 1.645, "bond_order": 0.79, "charge": -0.94, "hydrogen_bonds_accepted": 0, "angle_from_the_leaving_atom": 106}, {"atoms": "Si2–O3", "group": "OH", "length_ang": 1.66, "bond_order": 0.76, "charge": -0.9, "hydrogen_bonds_accepted": 1, "angle_from_the_leaving_atom": 106}, {"atoms": "Si2–Ge4", "group": "GeH₃", "length_ang": 2.409, "bond_order": 0.9, "charge": 0.14, "angle_from_the_leaving_atom": 112}], "imaginary_modes_counted_as_real_per_cm": ["28i"]}, {"point": "saddle 1", "what": "Between the two ends of its descents, Si2–F6 forms.", "unstable_mode_per_cm": "126i", "that_mode_mostly_changes": ["Si2–F6"], "free_energy_at_25_C_kJ_per_mol": {"ωB97M-V": 51.2, "PBE0-D3(BJ)": 53.0, "r²SCAN-D4": 40.9, "LC-ωPBE-D3(BJ)": 60.9, "ωB97M-V in C-PCM": 41.8}, "energy_without_thermal_terms_by_ωB97M-V_kJ_per_mol": -32.1, "centre": "Si2", "centre's_charge": 1.21, "centre's_neighbours": [{"atoms": "Si2–Ge5", "group": "GeH₃, which leaves", "length_ang": 2.397, "bond_order": 0.88, "charge": 0.14}, {"atoms": "Si2–O1", "group": "OH", "length_ang": 1.69, "bond_order": 0.69, "charge": -0.88, "hydrogen_bonds_accepted": 1, "angle_from_the_leaving_atom": 118}, {"atoms": "Si2–O3", "group": "OH", "length_ang": 1.658, "bond_order": 0.76, "charge": -0.92, "hydrogen_bonds_accepted": 0, "angle_from_the_leaving_atom": 119}, {"atoms": "Si2–Ge4", "group": "GeH₃", "length_ang": 2.435, "bond_order": 0.83, "charge": 0.08, "angle_from_the_leaving_atom": 102}, {"atoms": "Si2–F6", "group": "F", "length_ang": 2.118, "bond_order": 0.23, "charge": -0.64, "hydrogen_bonds_accepted": 2, "angle_from_the_leaving_atom": 81}]}, {"point": "intermediate 1", "what": "an adduct", "molecules": "Ge₂SiH₈O₂F⁻ + HF + 4 H₂O", "free_energy_at_25_C_kJ_per_mol": {"ωB97M-V": 36.6, "PBE0-D3(BJ)": 36.1, "r²SCAN-D4": 25.5, "LC-ωPBE-D3(BJ)": 48.3, "ωB97M-V in C-PCM": 24.2}, "energy_without_thermal_terms_by_ωB97M-V_kJ_per_mol": -46.8, "centre": "Si2", "centre's_charge": 1.29, "centre's_neighbours": [{"atoms": "Si2–Ge5", "group": "GeH₃, which leaves", "length_ang": 2.492, "bond_order": 0.75, "charge": 0.01}, {"atoms": "Si2–O1", "group": "OH", "length_ang": 1.709, "bond_order": 0.66, "charge": -0.88, "hydrogen_bonds_accepted": 1, "angle_from_the_leaving_atom": 89}, {"atoms": "Si2–O3", "group": "OH", "length_ang": 1.685, "bond_order": 0.7, "charge": -0.89, "hydrogen_bonds_accepted": 1, "angle_from_the_leaving_atom": 91}, {"atoms": "Si2–Ge4", "group": "GeH₃", "length_ang": 2.419, "bond_order": 0.85, "charge": 0.12, "angle_from_the_leaving_atom": 95}, {"atoms": "Si2–F6", "group": "F", "length_ang": 1.795, "bond_order": 0.41, "charge": -0.63, "hydrogen_bonds_accepted": 1, "angle_from_the_leaving_atom": 177}]}, {"point": "saddle 2", "what": "Between the two ends of its descents, Si2–Ge5 breaks.", "unstable_mode_per_cm": "94i", "that_mode_mostly_changes": ["Si2–Ge5"], "free_energy_at_25_C_kJ_per_mol": {"ωB97M-V": 42.7, "PBE0-D3(BJ)": 40.3, "r²SCAN-D4": 31.0, "LC-ωPBE-D3(BJ)": 63.0, "ωB97M-V in C-PCM": 28.9}, "energy_without_thermal_terms_by_ωB97M-V_kJ_per_mol": -34.7, "centre": "Si2", "centre's_charge": 1.48, "centre's_neighbours": [{"atoms": "Si2–Ge5", "group": "GeH₃, which leaves", "length_ang": 3.009, "bond_order": 0.35, "charge": -0.28}, {"atoms": "Si2–O1", "group": "OH", "length_ang": 1.675, "bond_order": 0.7, "charge": -0.87, "hydrogen_bonds_accepted": 1, "angle_from_the_leaving_atom": 85}, {"atoms": "Si2–O3", "group": "OH", "length_ang": 1.653, "bond_order": 0.74, "charge": -0.89, "hydrogen_bonds_accepted": 1, "angle_from_the_leaving_atom": 87}, {"atoms": "Si2–Ge4", "group": "GeH₃", "length_ang": 2.379, "bond_order": 0.9, "charge": 0.15, "angle_from_the_leaving_atom": 82}, {"atoms": "Si2–F6", "group": "F", "length_ang": 1.673, "bond_order": 0.52, "charge": -0.63, "hydrogen_bonds_accepted": 0, "angle_from_the_leaving_atom": 177}], "other_imaginary_modes_counted_as_real_per_cm": ["47i"]}, {"point": "intermediate 2", "what": "an intermediate with the bond broken and a new group on the centre", "molecules": "GeSiH₅O₂F + GeH₃⁻ + HF + 4 H₂O", "free_energy_at_25_C_kJ_per_mol": {"ωB97M-V": 22.4, "PBE0-D3(BJ)": 19.9, "r²SCAN-D4": 9.5, "LC-ωPBE-D3(BJ)": 44.6, "ωB97M-V in C-PCM": 9.1}, "energy_without_thermal_terms_by_ωB97M-V_kJ_per_mol": -47.2, "centre": "Si2", "centre's_charge": 1.58, "centre's_neighbours": [{"atoms": "Si2–Ge5", "group": "GeH₃, which leaves", "length_ang": 4.258, "bond_order": 0, "charge": -0.35}, {"atoms": "Si2–O1", "group": "OH", "length_ang": 1.631, "bond_order": 0.79, "charge": -0.91, "hydrogen_bonds_accepted": 1, "angle_from_the_leaving_atom": 89}, {"atoms": "Si2–O3", "group": "OH", "length_ang": 1.634, "bond_order": 0.78, "charge": -0.9, "hydrogen_bonds_accepted": 1, "angle_from_the_leaving_atom": 43}, {"atoms": "Si2–Ge4", "group": "GeH₃", "length_ang": 2.374, "bond_order": 0.93, "charge": 0.17, "angle_from_the_leaving_atom": 153}, {"atoms": "Si2–F6", "group": "F", "length_ang": 1.631, "bond_order": 0.6, "charge": -0.59, "hydrogen_bonds_accepted": 0, "angle_from_the_leaving_atom": 81}]}, {"point": "saddle 3", "what": "Between the two ends of its descents, H13 moves from O3 to Ge5 and H20 moves from F7 to O8.", "unstable_mode_per_cm": "1317i", "that_mode_mostly_changes": ["O3–H13", "Ge5–H13"], "free_energy_at_25_C_kJ_per_mol": {"ωB97M-V": 29.7, "PBE0-D3(BJ)": 21.6, "r²SCAN-D4": 5.0, "LC-ωPBE-D3(BJ)": 44.5, "ωB97M-V in C-PCM": 16.0}, "energy_without_thermal_terms_by_ωB97M-V_kJ_per_mol": -29.1, "centre": "Si2", "centre's_charge": 1.58, "centre's_neighbours": [{"atoms": "Si2–Ge5", "group": "GeH₃, which leaves", "length_ang": 4.156, "bond_order": 0, "charge": -0.1}, {"atoms": "Si2–O1", "group": "OH", "length_ang": 1.645, "bond_order": 0.75, "charge": -0.91, "hydrogen_bonds_accepted": 1, "angle_from_the_leaving_atom": 92}, {"atoms": "Si2–O3", "group": "OH", "length_ang": 1.607, "bond_order": 0.88, "charge": -0.98, "hydrogen_bonds_accepted": 1, "angle_from_the_leaving_atom": 39}, {"atoms": "Si2–Ge4", "group": "GeH₃", "length_ang": 2.38, "bond_order": 0.91, "charge": 0.14, "angle_from_the_leaving_atom": 152}, {"atoms": "Si2–F6", "group": "F", "length_ang": 1.64, "bond_order": 0.58, "charge": -0.6, "hydrogen_bonds_accepted": 0, "angle_from_the_leaving_atom": 84}], "other_changing_bonds": [{"atoms": "O3–H13", "length_ang": 1.25, "bond_order": 0.38}, {"atoms": "Ge5–H13", "length_ang": 1.841, "bond_order": 0.55}, {"atoms": "F7–H20", "length_ang": 1.09, "bond_order": 0.46}, {"atoms": "O8–H20", "length_ang": 1.272, "bond_order": 0.37}], "other_imaginary_modes_counted_as_real_per_cm": ["10i"]}, {"point": "the products' complex", "molecules": "GeSiH₅O₂F + GeH₄ + F⁻ + 4 H₂O", "free_energy_at_25_C_kJ_per_mol": {"ωB97M-V": -77.3, "PBE0-D3(BJ)": -65.7, "r²SCAN-D4": -84.5, "LC-ωPBE-D3(BJ)": -65.8, "ωB97M-V in C-PCM": -80.5}, "energy_without_thermal_terms_by_ωB97M-V_kJ_per_mol": -154.9, "centre": "Si2", "centre's_charge": 1.6, "centre's_neighbours": [{"atoms": "Si2–Ge5", "group": "GeH₄, which leaves", "length_ang": 4.339, "bond_order": 0, "charge": 0.38}, {"atoms": "Si2–O1", "group": "OH", "length_ang": 1.629, "bond_order": 0.8, "charge": -0.92, "hydrogen_bonds_accepted": 1}, {"atoms": "Si2–O3", "group": "OH", "length_ang": 1.623, "bond_order": 0.8, "charge": -0.94, "hydrogen_bonds_accepted": 0}, {"atoms": "Si2–Ge4", "group": "GeH₃", "length_ang": 2.379, "bond_order": 0.9, "charge": 0.15}, {"atoms": "Si2–F6", "group": "F", "length_ang": 1.631, "bond_order": 0.6, "charge": -0.6, "hydrogen_bonds_accepted": 0}], "imaginary_modes_counted_as_real_per_cm": ["43i"]}], "barrier": {"at_25_C_kJ_per_mol": {"ωB97M-V": 51.2, "PBE0-D3(BJ)": 53.0, "r²SCAN-D4": 40.9, "LC-ωPBE-D3(BJ)": 63.0, "ωB97M-V in C-PCM": 41.8}, "range_over_the_methods_kJ_per_mol": 22.1, "that_range_as_percent_of_ωB97M-V's_barrier": 43, "by_ωB97M-V_it_runs": "from the separate reactants to saddle 1", "its_parts_by_ωB97M-V_kJ_per_mol": {"energy_in_a_vacuum": -111.9, "the_continuum": 79.8, "zero_point_energy": 15.4, "thermal_enthalpy": -7.8, "minus_T_times_entropy": 75.7}, "the_same_rise_by_the_structures'_B3LYP-D4_kJ_per_mol": 58.7}, "rates": [{"celsius": 25, "barrier_by_ωB97M-V_kJ_per_mol": 51.2, "log10_of_the_rate_per_second_with_1_mol_per_L_of_etchant": {"ωB97M-V": 3.8, "PBE0-D3(BJ)": 3.5, "r²SCAN-D4": 5.6, "LC-ωPBE-D3(BJ)": 1.8, "ωB97M-V in C-PCM": 5.5}, "log10_of_the_dilute_rate_constant_from_the_separate_reactants_by_ωB97M-V_L_per_mol_s": 3.8}, {"celsius": 80, "barrier_by_ωB97M-V_kJ_per_mol": 64.7, "log10_of_the_rate_per_second_with_1_mol_per_L_of_etchant": {"ωB97M-V": 3.3, "PBE0-D3(BJ)": 3.0, "r²SCAN-D4": 4.8, "LC-ωPBE-D3(BJ)": 1.6, "ωB97M-V in C-PCM": 4.7}}], "net_reaction": {"about": "That bond's reaction with the neutral reagent, between separate molecules in the continuum with no explicit water, each at 1 mol/L but for water, which is pure. Against eight measured equilibria, ωB97M-V's net reactions are 28 kJ/mol (109%) too favourable for the four in which HF replaces a borate's OH, and 6 (47%) off on average for the rest. Against the NBS tables (Wagman et al., J. Phys. Chem. Ref. Data 11, Suppl. 2, 1982), ωB97M-V in SMD hydrates a lone HF 14 kJ/mol (43%) too weakly, and a water 4 kJ/mol (16%) too strongly, which by itself makes the side with HF too high.", "smiles": "F + O[Si](O)([GeH3])[GeH3] >> O[Si](O)(F)[GeH3] + [GeH4]", "free_energy_at_25_C_kJ_per_mol": {"ωB97M-V": -146.1, "PBE0-D3(BJ)": -128.3, "r²SCAN-D4": -145.7, "LC-ωPBE-D3(BJ)": -135.7, "CCSD(T)": -141.7, "ωB97M-V in C-PCM": -146.4}, "energy_without_thermal_terms_by_ωB97M-V_kJ_per_mol": -138.9}, "other_saddles_or_held_points": {"about": "These are the structures' own B3LYP-D4 energies, with no thermal terms, above the reactants' complex. None is on the paths above.", "list": [{"between": ["intermediate 1", "an adduct"], "is_a_saddle": true, "energy_kJ_per_mol": 57.1, "changing_bonds_ang": ["O–H 1.46", "F–H 1.39", "O–H 1.05", "O–H 1.20", "O–H 1.21", "O–H 1.05"]}, {"between": ["the reactants' complex", "an adduct"], "is_a_saddle": true, "energy_kJ_per_mol": 65.5, "changing_bonds_ang": ["O–H 1.42", "Si–F 2.55", "F–H 1.01"]}]}, "starts_in_the_search": 9240, "series": ["Si–GeH₃, with OH or GeH₃ on the centre, in which what changes is the number of GeH₃ groups on the centre", "Si(GeH₃)–GeH₃, with H or OH on the centre, in which what changes is the number of OH groups on the centre", "Si(GeH₃)–GeH₃, with OH or F on the centre, in which what changes is the number of F groups on the centre", "M(OH)₂ with two M′H₃ groups, one of which leaves, in which what changes is the elements M and M′", "Si(GeH₃)(OH)₂–GeH₃ with each etchant"], "structures_ang": {"the separate cluster": ["O -1.335 -1.035 1.150", "Si -0.541 0.064 0.185", "O -1.574 1.255 -0.349", "Ge 1.015 1.164 1.622", "Ge 0.428 -1.064 -1.697", "H -1.884 -1.717 0.731", "H -2.167 1.060 -1.092", "H 0.290 1.842 2.804", "H 2.030 0.153 2.190", "H 1.793 2.245 0.845", "H 1.190 -0.071 -2.600", "H 1.421 -2.152 -1.238", "H -0.665 -1.744 -2.552"], "the reactants' complex": ["O -1.041 -0.616 -1.444", "Si 0.306 0.329 -1.467", "O 0.444 1.230 -0.079", "Ge 2.298 -0.994 -1.754", "Ge 0.008 1.890 -3.253", "F -1.509 -1.968 0.654", "F -0.589 0.187 3.869", "O 1.447 0.028 2.051", "O 0.896 -2.583 1.422", "O -2.265 -0.136 2.238", "O -1.975 2.163 0.851", "H -1.223 -1.185 -0.629", "H -2.256 0.700 1.697", "H 3.480 -0.454 -0.918", "H 2.088 -2.475 -1.357", "H 2.747 -0.992 -3.233", "H 1.264 2.771 -3.432", "H -0.249 1.168 -4.593", "H -1.192 2.827 -2.985", "H -1.373 0.025 3.123", "H 0.793 0.161 2.772", "H 1.347 -0.932 1.826", "H 1.379 -2.857 0.627", "H -0.033 -2.400 1.108", "H -1.096 1.922 0.470", "H -1.978 -0.877 1.611", "H 0.840 0.792 0.738", "H -2.559 2.275 0.086"], "saddle 1": ["O -0.584 0.906 -1.808", "Si 0.663 -0.004 -1.119", "O 1.252 0.434 0.367", "Ge 2.415 1.098 -2.401", "Ge 0.881 -2.288 -1.813", "F -0.966 -0.846 -0.058", "F -1.421 1.060 3.513", "O 0.641 -0.657 2.826", "O -0.840 -2.759 1.747", "O -2.213 1.037 1.269", "O -1.283 3.120 -0.242", "H -1.462 0.536 -1.617", "H -1.911 1.856 0.795", "H 3.842 0.564 -2.088", "H 2.271 0.927 -3.942", "H 2.520 2.638 -2.189", "H 2.028 -2.486 -2.838", "H 1.189 -3.228 -0.624", "H -0.406 -2.826 -2.486", "H -1.776 1.065 2.518", "H -0.036 -0.053 3.192", "H 0.139 -1.470 2.591", "H -1.717 -2.839 2.152", "H -0.954 -2.104 1.013", "H -0.916 2.482 -0.894", "H -1.764 0.288 0.788", "H 0.918 0.007 1.194", "H -0.507 3.545 0.155"], "intermediate 1": ["O -0.119 -1.236 -1.254", "Si -1.100 -0.077 -0.470", "O -0.373 1.018 0.585", "Ge -3.508 -0.144 -0.695", "Ge -0.734 1.472 -2.387", "F -1.322 -1.253 0.868", "F 3.068 -1.994 0.901", "O 2.539 -0.628 -0.983", "O 2.155 1.846 0.020", "O 0.762 -2.081 2.432", "O 0.129 0.465 3.250", "H -0.129 -2.107 -0.824", "H -0.298 0.775 1.541", "H -4.001 -1.516 -1.229", "H -4.258 0.076 0.646", "H -4.072 0.915 -1.679", "H -1.399 0.995 -3.720", "H 0.737 1.777 -2.825", "H -1.345 2.899 -2.194", "H 2.849 -1.388 0.070", "H 2.499 0.315 -0.661", "H 1.597 -0.850 -1.197", "H 2.121 2.513 -0.683", "H 1.206 1.641 0.222", "H 1.579 -2.070 1.891", "H 0.033 -1.923 1.796", "H 0.485 -0.443 3.089", "H 0.899 1.002 3.488"], "saddle 2": ["O -0.709 -0.877 -1.471", "Si -1.258 0.406 -0.545", "O -0.222 1.002 0.597", "Ge -3.582 0.891 -0.387", "Ge -2.019 -1.709 1.456", "F -0.875 1.543 -1.711", "F 3.325 -0.983 0.988", "O 3.284 0.423 -0.913", "O 1.863 2.577 -0.178", "O 1.724 -0.753 -2.743", "O 1.090 -0.465 2.423", "H -0.828 -1.746 -1.058", "H 0.171 0.419 1.302", "H -3.953 1.252 1.067", "H -4.056 2.062 -1.291", "H -4.407 -0.355 -0.777", "H -2.932 -2.971 1.142", "H -2.794 -1.211 2.747", "H -0.864 -2.502 2.226", "H 3.305 -0.347 0.114", "H 2.808 1.262 -0.652", "H 2.716 0.002 -1.620", "H 1.061 2.083 0.128", "H 2.216 3.007 0.616", "H 1.617 -0.220 -3.545", "H 0.825 -0.792 -2.336", "H 0.583 -1.294 2.492", "H 1.909 -0.704 1.931"], "intermediate 2": ["O -1.138 -0.315 -1.214", "Si -1.617 0.915 -0.255", "O -0.850 0.954 1.188", "Ge -1.332 2.986 -1.383", "Ge -1.238 -1.632 3.135", "F -3.200 0.679 0.056", "F 2.388 -2.181 -0.173", "O 2.693 0.046 -0.910", "O 1.828 1.654 1.059", "O 0.938 0.311 -2.937", "O -0.276 -2.592 -0.278", "H -0.831 -1.200 -0.827", "H -0.962 0.174 1.844", "H 0.168 3.306 -1.501", "H -1.940 2.920 -2.796", "H -2.022 4.117 -0.597", "H -2.623 -2.024 3.825", "H -0.322 -2.108 4.351", "H -1.107 -3.015 2.328", "H 2.532 -1.161 -0.505", "H 2.378 0.662 -0.190", "H 2.081 0.181 -1.686", "H 0.880 1.418 1.190", "H 2.262 1.431 1.897", "H 0.132 0.042 -2.439", "H 1.060 -0.370 -3.616", "H 0.702 -2.491 -0.209", "H -0.582 -2.706 0.644"], "saddle 3": ["O -0.834 -0.625 -1.372", "Si -1.524 0.696 -0.676", "O -1.111 0.922 0.860", "Ge -1.062 2.586 -2.047", "Ge -1.784 -1.179 3.024", "F -3.140 0.426 -0.738", "F 2.446 -2.046 0.732", "O 2.800 0.075 -0.244", "O 1.407 1.779 1.255", "O 1.560 -0.077 -2.629", "O -0.087 -2.694 0.095", "H -0.581 -1.411 -0.797", "H -1.396 0.086 1.745", "H -1.301 2.294 -3.543", "H -1.954 3.780 -1.647", "H 0.408 3.018 -1.875", "H -0.962 -1.229 4.367", "H -1.589 -2.678 2.551", "H -3.250 -1.285 3.591", "H 2.613 -1.065 0.288", "H 2.288 0.753 0.287", "H 2.383 0.051 -1.150", "H 1.444 2.692 0.931", "H 0.459 1.499 1.136", "H 1.862 -0.835 -3.151", "H 0.669 -0.332 -2.290", "H -0.601 -2.706 0.922", "H 0.838 -2.497 0.374"], "the products' complex": ["O -0.789 -1.509 -0.231", "Si -1.520 -0.112 -0.643", "O -0.805 1.209 -0.028", "Ge -1.847 -0.076 -2.999", "Ge -1.524 1.443 3.408", "F -3.004 -0.085 0.033", "F 2.648 -0.781 1.099", "O 2.224 0.514 -2.587", "O 1.800 1.436 0.034", "O 1.941 -1.841 -1.207", "O 0.486 -1.752 2.041", "H -0.362 -1.607 0.681", "H -1.872 -0.011 3.048", "H -2.607 1.199 -3.416", "H -0.500 -0.096 -3.747", "H -2.665 -1.299 -3.461", "H -2.402 2.403 2.590", "H -0.039 1.705 3.105", "H -1.785 1.668 4.910", "H 2.148 0.620 0.494", "H 1.403 0.649 -3.085", "H 2.122 -0.385 -2.181", "H 2.007 1.271 -0.914", "H 0.202 1.290 0.009", "H 0.975 -1.873 -1.066", "H 2.280 -1.488 -0.340", "H 0.124 -1.144 2.704", "H 1.362 -1.348 1.749"]}, "run_times": ["search by a learned potential (OrbMol-v2) plus a model of solvation (28 atoms): 699 s on 32 vCPUs (AMD EPYC).", "convergence of saddles, with the descents to their ends, by B3LYP-D4 in C-PCM water, in PySCF, 5 runs (28 atoms): 637 to 1,768 s each on 16 vCPUs (AMD EPYC, Intel Xeon).", "relaxation of the lowest candidates by B3LYP-D4 in C-PCM water, in PySCF, 5 runs (28 atoms): 92 to 631 s each on 16 vCPUs (AMD EPYC, Intel Xeon).", "vibrations by B3LYP-D4 in C-PCM water, in PySCF, 7 runs (28 atoms): 557 to 1,016 s each on 32 vCPUs (AMD EPYC).", "def2-TZVPD single points in PySCF, in four functionals in SMD water, and in ωB97M-V also in C-PCM and a vacuum, 9 runs (28 atoms): 592 to 778 s each on 8 vCPUs (AMD EPYC, Intel Xeon).", "search by a learned potential (OrbMol-v2) plus a model of solvation, 2 runs (13 to 15 atoms): 92 to 422 s each on 16 vCPUs (AMD EPYC, Intel Xeon).", "relaxation of the lowest candidates by B3LYP-D4 in C-PCM water, in PySCF, 5 runs (2 to 15 atoms): 12 to 197 s each on 4 vCPUs (AMD EPYC, Intel Xeon).", "vibrations by B3LYP-D4 in C-PCM water, in PySCF (13 atoms): 135 s on 16 vCPUs (AMD EPYC).", "vibrations by B3LYP-D4 in C-PCM water, in PySCF, 4 runs (2 to 15 atoms): 7 to 337 s each on 4 vCPUs (AMD EPYC, Intel Xeon).", "search by a learned potential (OrbMol-v2) plus a model of solvation, 3 runs (2 to 10 atoms): 11 to 236 s each on 4 vCPUs (AMD EPYC).", "def2-TZVPD single points in PySCF, in four functionals in SMD water, and in ωB97M-V also in C-PCM and a vacuum, 5 runs (2 to 15 atoms): 11 to 156 s each on 4 vCPUs (AMD EPYC)."]}